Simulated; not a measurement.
{"molecule": "RuS", "what": "How ruthenium monosulfide ionises, takes up an electron and breaks into ions, in the gas", "formula": "RuS", "about": "Each species is calculated as one molecule in vacuum, in its lowest form found. Molecules are chosen to fill series, and some have never been made.", "series": ["The ions of MS, in the gas", "The ions of RuSₙ, in the gas", "Ions by the loss of S from MS, in the gas", "Ions by the loss of S from RuSₙ, in the gas"], "method": {"program": "PySCF 2.15.1, with density fitting. Our own code converges most of its orbitals, by direct minimisation, moves the atoms, and does some of its sums in a faster order.", "structures": "Relaxed in ωB97X-D3(BJ) and def2-TZVP (def2-SVP on C and H past 12 atoms), with core potentials beyond Kr, and with diffuse s and p functions for an anion. Differences of its forces gave the harmonic vibrations. Hirshfeld's charges and spins rest on spherical, spin-restricted Hartree–Fock atoms in their ground configurations, with fractional fillings.", "search": "A neutral's shapes, conformers and spins were searched with the learned potential OrbMol-v2, and then with DFT. Each ion was relaxed in its likely spins, first in def2-SVP, from the neutral's structure, from forms that the potential proposed and, with up to 8 atoms, from stretched and bent ones. It's the lowest form that any start reached, even if its bonds changed. Other isomers weren't searched for, and may lie lower.", "energies": "Differences of single points on those structures, with all electrons and scalar relativity (X2C), in x2c-TZVPPall with diffuse s, p and d functions (on H, x2c-TZVPall with a diffuse s). Each electronic state is the lowest found in ωB97X-D3(BJ), and the other methods start from it. Open shells are unrestricted, and so is a singlet where that was found to lower it. The main method is ωB97M-V, whose VV10 term is added after convergence, and B2GP-PLYP is a double hybrid. Each species has the spin that is lowest in ωB97M-V, unless all three other functionals put another lower. PBE0, and r²SCAN more so, tend to spread a hole or an extra electron too widely, which makes such ions too stable. An anion counts only if it holds its electron, in ωB97M-V and at its own structure, since the energy of one that doesn't depends on the basis.", "CCSD(T)": "On BHandHLYP's determinant of the same state, in x2c-QZVPPall with diffuse s to f functions (on H, x2c-TZVPPall with diffuse s and p). The empty orbitals are cut to the natural ones with fillings over about 10⁻⁴, and MP2 adds the rest. The valence is correlated, with the outer core of groups 1 to 12 and the filled d shell of groups 13 and 14. It isn't extrapolated to a complete basis.", "shared_terms": "Every method's value includes the same spin–orbit shift, from two-component X2C with Boettger's screening, in a split-valence basis, with 30% exact and 70% non-collinear Slater exchange, whose spin part is scaled where a transition metal's spin would otherwise change. In tests that scaling itself lowered a state by up to 0.14 eV (2% of an ionisation energy), and which states had it isn't recorded. The shift can also miss much of a degenerate level's lowering, which matters most in small radicals of heavy metals. Adiabatic values and thresholds are for 0 K, with the same unscaled zero-point energies. Vertical ones have none. An affinity is positive where the anion lies below the neutral."}, "checks_against_measurements": ["On 24 measured vertical ionisation energies of transition metals' compounds (d⁰ and d¹⁰ halides and oxides, metallocenes and two carbonyls), ωB97M-V is off by a mean of 0.22 eV (2.3%), which passes the limit of 5% that was set beforehand, as do its trends. It had no case like this one, so this counts as unchecked.", "On 23 measured adiabatic ionisation energies of transition metals' compounds (small oxides, carbonyls, Cp compounds and three monofluorides), ωB97M-V is off by a mean of 0.22 eV (2.9%), which passes the limit of 5% that was set beforehand, as do its trends. It had no case like this one, so this counts as unchecked.", "On 36 measured adiabatic electron affinities of transition metals' compounds (mostly oxides and carbonyls, with only two halides), ωB97M-V is off by a mean of 0.20 eV (9.8%), which passes the limit of 12% that was set beforehand, as do its trends. It had no case like this one, so this counts as unchecked.", "On 14 measured vertical detachment energies (two thirds of them of metal halides' closed-shell anions), ωB97M-V is off by a mean of 0.13 eV (2.7%), but that is too few to judge. It gave no value for 1 more. Its mean signed error is -2.0%, and its largest is 0.22 eV. Its differences between related molecules are 17% off, and 5 of the 5 that are clearly not zero have the right sign. The other methods' mean errors are PBE0-D3(BJ) 11.1% on 14, r²SCAN-D4 15.0% on 14, B2GP-PLYP-D3(BJ) 5.4% on 14, CCSD(T) 1.2% on 14.", "On 16 measured thresholds of dissociative ionisation (of halomethanes, three hydrides and three carbonyls), ωB97M-V is off by a mean of 0.25 eV (2.1%), which passes the limit of 3% that was set beforehand, as do its trends. It had no case like this one, so this counts as unchecked.", "Vertical affinities and the other thresholds have no check of their own."], "check_of_the_search": "120 of these molecules, of up to 25 atoms, were drawn at random and calculated again from other starts, with twice the search. Of 63 main-group ones, 59 kept their ionisation energies and adiabatic affinity within 0.05 eV (about 0.5% of an ionisation energy), and in 1 a value changed by over 0.2 eV or only one search found the ion. Of 57 with a transition metal, 54 kept their ionisation energies and adiabatic affinity within 0.05 eV (about 0.5% of an ionisation energy), and in none a value changed by over 0.2 eV or only one search found the ion.", "check_in_a_second_code": "Psi4 1.11 repeated ωB97M-V's single points for 56 small molecules drawn at random, from its own first guess and with no search for the electronic state. Of 99 adiabatic ionisation energies and affinities, 88 agree within 0.02 eV (about 0.2% of an ionisation energy, or 1% of an affinity), and 9 differ by over 0.1 eV. In 8 of those Psi4's total energies are the higher, as they would be if it stopped in a higher state. The median difference is 0.3 meV. ", "doubts": ["One determinant may give only part of the spin–orbit lowering of the free Ru, so thresholds that produce it may be too high.", "One determinant may give only part of the spin–orbit lowering of the free Ru⁺, so thresholds that produce it may be too high.", "One determinant may give only part of the spin–orbit lowering of the free Ru⁻, so thresholds that produce it may be too high.", "Some of these results are doubtful; see the notes after them."], "ionisation": {"vertical_ionisation_energy": {"eV": {"ωB97M-V": 8.37, "PBE0-D3(BJ)": 8.33, "r²SCAN-D4": 8.39, "B2GP-PLYP-D3(BJ)": 8.42, "CCSD(T)": 8.31}, "agreement": "They agree on its sign, and span 0.11 eV (1% of ωB97M-V's).", "of_which_eV": {"spin–orbit": 0.03}}, "adiabatic_ionisation_energy": {"eV": {"ωB97M-V": 8.34, "PBE0-D3(BJ)": 8.31, "r²SCAN-D4": 8.37, "B2GP-PLYP-D3(BJ)": 8.42, "CCSD(T)": 8.28}, "agreement": "They agree on its sign, and span 0.14 eV (2% of ωB97M-V's).", "of_which_eV": {"zero-point": 0.0, "spin–orbit": 0.03}}, "the_ion's_relaxation_from_the_neutral's_structure_in_ωB97M-V_eV": -0.02, "the_orbital_that_is_emptied_in_ωB97M-V": {"percent_on": {"Ru 4d": 100}, "rms_radius_Å": 1.0, "without_that_electron_it_is_a": "sextet"}}, "attachment": {"vertical_electron_affinity": {"eV": {"ωB97M-V": 1.63, "PBE0-D3(BJ)": 1.5, "r²SCAN-D4": 1.58, "B2GP-PLYP-D3(BJ)": 1.48, "CCSD(T)": 1.7}, "agreement": "They agree on its sign, and span 0.22 eV (13% of ωB97M-V's).", "of_which_eV": {"spin–orbit": 0.09}}, "adiabatic_electron_affinity": {"eV": {"ωB97M-V": 1.65, "PBE0-D3(BJ)": 1.52, "r²SCAN-D4": 1.6, "B2GP-PLYP-D3(BJ)": 1.48, "CCSD(T)": 1.72}, "agreement": "They agree on its sign, and span 0.24 eV (15% of ωB97M-V's).", "of_which_eV": {"zero-point": 0.0, "spin–orbit": 0.09}}, "anion's_vertical_detachment_energy": {"eV": {"ωB97M-V": 1.65, "PBE0-D3(BJ)": 1.52, "r²SCAN-D4": 1.6, "B2GP-PLYP-D3(BJ)": 1.48, "CCSD(T)": 1.71}, "agreement": "They agree on its sign, and span 0.23 eV (14% of ωB97M-V's).", "of_which_eV": {"spin–orbit": 0.09}}, "the_ion's_relaxation_from_the_neutral's_structure_in_ωB97M-V_eV": -0.02, "the_extra_electron's_orbital_in_the_relaxed_anion_in_ωB97M-V": {"percent_on": {"Ru 5s": 58, "Ru 4d": 33, "S 3p": 7}, "rms_radius_Å": 1.9, "without_that_electron_it_is_a": "quintet"}}, "breaking": {"a_threshold_is": "The least energy that an electron has to bring, for two parts at rest in their lowest forms. An ion can appear later than that, since no barrier or rate of breaking is calculated, and attachment happens only at the molecule's resonances, which aren't calculated either. A negative threshold means that the step gives out energy. To break a bond into neutrals or an ion pair, an electron usually has to excite the molecule first, which can take several eV more than the energy given. Only the breaks that are listed were calculated, and another, such as one within a ligand or the loss of H2 or HX, may need less.", "breaks": [{"parts": [{"species": "Ru", "name": "ruthenium atom", "spins": {"Ru": "quintet", "Ru⁺": "quartet", "Ru⁻": "quartet"}, "in_ωB97M-V_eV": {"adiabatic ionisation energy": 6.88, "adiabatic electron affinity": 0.95}}, {"species": "S", "name": "sulfur atom", "spins": {"S": "triplet", "S⁺": "quartet", "S⁻": "doublet"}, "in_ωB97M-V_eV": {"adiabatic ionisation energy": 10.38, "adiabatic electron affinity": 2.13}}], "thresholds": [{"bond dissociation energy at 0 K": "RuS → Ru + S", "eV": {"ωB97M-V": 3.92, "PBE0-D3(BJ)": 4.01, "r²SCAN-D4": 4.37, "B2GP-PLYP-D3(BJ)": 4.08, "CCSD(T)": 3.99}, "agreement": "They agree on its sign, and span 0.45 eV (11% of ωB97M-V's).", "of_which_eV": {"zero-point": -0.03, "spin–orbit": 0.0}}, {"dissociative ionisation": "e⁻ + RuS → Ru⁺ + S + 2 e⁻", "eV": {"ωB97M-V": 10.81, "PBE0-D3(BJ)": 11.32, "r²SCAN-D4": 11.88, "B2GP-PLYP-D3(BJ)": 11.23, "CCSD(T)": 11.2}, "agreement": "They agree on its sign, and span 1.07 eV (10% of ωB97M-V's).", "of_which_eV": {"zero-point": -0.03, "spin–orbit": -0.15}, "dissociation_energy_of_RuS⁺_into_these_in_ωB97M-V_eV": 2.46}, {"dissociative ionisation": "e⁻ + RuS → Ru + S⁺ + 2 e⁻", "eV": {"ωB97M-V": 14.31, "PBE0-D3(BJ)": 14.41, "r²SCAN-D4": 14.74, "B2GP-PLYP-D3(BJ)": 14.34, "CCSD(T)": 14.24}, "agreement": "They agree on its sign, and span 0.50 eV (3% of ωB97M-V's).", "of_which_eV": {"zero-point": -0.03, "spin–orbit": 0.0}, "dissociation_energy_of_RuS⁺_into_these_in_ωB97M-V_eV": 5.97}, {"dissociative attachment": "e⁻ + RuS → Ru⁻ + S", "eV": {"ωB97M-V": 2.98, "PBE0-D3(BJ)": 3.23, "r²SCAN-D4": 3.53, "B2GP-PLYP-D3(BJ)": 3.22, "CCSD(T)": 2.96}, "agreement": "They agree on its sign, and span 0.57 eV (19% of ωB97M-V's).", "of_which_eV": {"zero-point": -0.03, "spin–orbit": -0.01}, "dissociation_energy_of_RuS⁻_into_these_in_ωB97M-V_eV": 4.63}, {"dissociative attachment": "e⁻ + RuS → Ru + S⁻", "eV": {"ωB97M-V": 1.8, "PBE0-D3(BJ)": 1.94, "r²SCAN-D4": 2.24, "B2GP-PLYP-D3(BJ)": 2.08, "CCSD(T)": 1.96}, "agreement": "They agree on its sign, and span 0.44 eV (24% of ωB97M-V's).", "of_which_eV": {"zero-point": -0.03, "spin–orbit": -0.02}, "dissociation_energy_of_RuS⁻_into_these_in_ωB97M-V_eV": 3.44}, {"ion pair": "e⁻ + RuS → Ru⁺ + S⁻ + e⁻", "eV": {"ωB97M-V": 8.68, "PBE0-D3(BJ)": 9.25, "r²SCAN-D4": 9.75, "B2GP-PLYP-D3(BJ)": 9.23, "CCSD(T)": 9.18}, "agreement": "They agree on its sign, and span 1.07 eV (12% of ωB97M-V's).", "of_which_eV": {"zero-point": -0.03, "spin–orbit": -0.17}}]}], "notes": ["In ωB97M-V the lowest dissociative ionisation here is e⁻ + RuS → Ru⁺ + S + 2 e⁻, at 10.81 eV. It's the lowest in the other methods too.", "In ωB97M-V the lowest dissociative attachment here is e⁻ + RuS → Ru + S⁻, at 1.80 eV. It's the lowest in the other methods too."]}, "structures": [{"species": "RuS", "spin": "quintet", "⟨S²⟩_in_ωB97M-V": 6.01, "spins_relaxed": ["singlet", "triplet", "quintet", "septet"], "starts_relaxed": {"by the learned potential": 36, "by DFT": 12}, "in_ωB97X-D3(BJ)": {"parts": [{"part": "Ru", "count": 1, "Hirshfeld_charge_e": 0.32, "Hirshfeld_spin": 3.14}, {"part": "S", "count": 1, "distances_Å": {"Ru–S": 2.063}, "Hirshfeld_charge_e": -0.32, "Hirshfeld_spin": 0.86}], "zero_point_energy_eV": 0.033, "harmonic_wavenumbers_cm⁻¹": "540", "atoms_Å": "Ru 0.000 0.000 0.000; S -1.591 0.545 1.196"}}, {"species": "RuS⁺", "spin": "sextet", "⟨S²⟩_in_ωB97M-V": 8.76, "spins_relaxed": ["doublet", "quartet", "sextet"], "electronic_energies_of_other_low_spins_over_this_one_eV": {"quartet": {"ωB97M-V": 0.08, "PBE0-D3(BJ)": 0.24, "r²SCAN-D4": 0.22, "B2GP-PLYP-D3(BJ)": 0.34}, "doublet": {"ωB97M-V": 0.41, "PBE0-D3(BJ)": 0.56, "r²SCAN-D4": 0.49, "B2GP-PLYP-D3(BJ)": 0.7, "note": "This is a mixture of spins (⟨S²⟩ is 2.24 in ωB97M-V), so the pure doublet's gap may differ much."}}, "starts_relaxed": {"by DFT": 12}, "in_ωB97X-D3(BJ)": {"parts": [{"part": "Ru", "count": 1, "Hirshfeld_charge_e": 0.89, "Hirshfeld_spin": 3.58}, {"part": "S", "count": 1, "distances_Å": {"Ru–S": 2.1}, "Hirshfeld_charge_e": 0.11, "Hirshfeld_spin": 1.42}], "zero_point_energy_eV": 0.03, "harmonic_wavenumbers_cm⁻¹": "476", "atoms_Å": "Ru 0.000 0.000 0.000; S -1.578 0.569 1.263"}}, {"species": "RuS⁻", "spin": "quartet", "⟨S²⟩_in_ωB97M-V": 3.79, "spins_relaxed": ["doublet", "quartet", "sextet"], "electronic_energies_of_other_low_spins_over_this_one_eV": {"sextet": {"ωB97M-V": 0.42, "PBE0-D3(BJ)": 0.27, "r²SCAN-D4": 0.34, "B2GP-PLYP-D3(BJ)": 0.41}}, "starts_relaxed": {"by DFT": 12}, "in_ωB97X-D3(BJ)": {"parts": [{"part": "Ru", "count": 1, "Hirshfeld_charge_e": -0.37, "Hirshfeld_spin": 2.56}, {"part": "S", "count": 1, "distances_Å": {"Ru–S": 2.094}, "Hirshfeld_charge_e": -0.63, "Hirshfeld_spin": 0.44}], "zero_point_energy_eV": 0.03, "harmonic_wavenumbers_cm⁻¹": "484", "atoms_Å": "Ru 0.000 0.000 0.000; S -1.574 0.568 1.260"}}], "notes_on_the_results": {"doubts": ["ωB97M-V is 0.50 eV from CCSD(T) for e⁻ + RuS → Ru⁺ + S⁻ + e⁻ (and over 0.35 eV for 1 more threshold), so the main value is unsure.", "CCSD(T) is unsure, since its triples move it by 0.67 eV for e⁻ + RuS → Ru⁺ + S + 2 e⁻.", "The spin–orbit shift, which is only rough for a transition metal's ions, is 0.17 eV for e⁻ + RuS → Ru⁺ + S⁻ + e⁻ (and over 0.1 eV for 1 more threshold).", "The quartet of RuS⁺ lies too close to its sextet to be sure of its spin.", "In the reference determinant of B2GP-PLYP-D3(BJ), RuS⁻ is a mixture of spins (⟨S²⟩ is 4.08, against 3.75 for a pure quartet), which makes B2GP-PLYP-D3(BJ) less sure.", "In the reference determinant of B2GP-PLYP-D3(BJ), RuS⁻ at the neutral's structure is a mixture of spins (⟨S²⟩ is 4.05, against 3.75 for a pure quartet), which makes B2GP-PLYP-D3(BJ) less sure."]}, "run_times": ["search over shapes, conformers and spins, with the learned potential OrbMol-v2 (2 atoms): 13 s on 4 vCPUs (AMD EPYC).", "ωB97X-D3(BJ) relaxations of a neutral species, with its vibrations, and its single points in four functionals and with spin–orbit coupling, and its ions at that structure, its Hartree–Fock orbitals and its dipole in small fields, in PySCF, 3 runs (1 to 2 atoms): 23 to 273 s each on 4 vCPUs (AMD EPYC).", "CCSD(T) in a quadruple-zeta basis, in PySCF, 3 runs (2 atoms): 67 to 268 s each on 8 vCPUs (AMD EPYC, Intel Xeon).", "ωB97X-D3(BJ) relaxations of a cation, with its vibrations, and its single points in four functionals and with spin–orbit coupling, in PySCF, 3 runs (1 to 2 atoms): 10 to 206 s each on 4 vCPUs (AMD EPYC, Intel Xeon).", "ωB97X-D3(BJ) relaxations of an anion, with its vibrations, and its single points in four functionals and with spin–orbit coupling, in PySCF, 3 runs (1 to 2 atoms): 16 to 331 s each on 4 vCPUs (AMD EPYC).", "CCSD(T) in a quadruple-zeta basis, in PySCF, 6 runs (1 atoms): 6 to 47 s each on 4 vCPUs (AMD EPYC)."]}